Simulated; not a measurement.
{"subject": "Diffusion of one Co adatom on Ru(0001) with Cr in a quarter of its top layer", "series": ["Adatoms on Ru(0001) with Cr in a quarter of its top layer, in which the adatom changes", "Co adatoms on Ru(0001), with a solute in a quarter of its top layer, in which the solute changes"], "substrate": "The cell has Cr₄Ru₆₀ and one adatom, in 10.76 × 10.76 Å at 60°, and is 21.9 Å high. It was cut from the hcp crystal (a = 2.691 Å in PBEsol, and r²SCAN+rVV10's c/a of 1.577), with close-packed rows along x, and its lowest 32 atoms are held. The added element's arrangement is a chosen model, p(2×2), and wasn't compared with others, such as mixed, clustered or misfitted ones. The clean slab was relaxed in each semilocal method, also from one random shake, which found nothing lower by over 0.02 eV. No other reconstruction was tried, whatever the real face does.", "method": {"PBEsol": "Plane-wave PAW in the DFT code, with a cutoff of 420 eV (the middle of a smooth one), 3 × 3 k-points centred on Γ, Gaussian smearing of 0.15 eV extrapolated to zero, and a dipole correction. Spin is collinear, with a free moment. Each site and saddle is converged to 0.03 eV/Å on DFT's own forces, and each saddle's DFT curvature along its path is negative or nearly zero, unless a doubt says otherwise. Forces had an SCF tolerance of 1e-6 eV an atom, which is looser than the default. Each energy had the default, and the program's search for lower electronic states. In a magnetic slab that search keeps the order of the slab's moments.", "r²SCAN+rVV10": "Converged in the same way at its own lattice constant (+0.2%), with a cutoff of 510 eV. PBEsol's points didn't give its barriers, so it had a search of its own, from those paths.", "RPBE": "Converged in the same way at its own lattice constant (+1.6%), with a cutoff of 420 eV. It had a search of its own, from PBEsol's paths. Its search took in a site that another search had found, and that proved lower in this method.", "search": "The learned potential PET-OMat-S v1.0.0, corrected to this case's 18 PBEsol points, proposed the structures. From 9 unlike places it found 4 sites and traced 7 paths between sites, and 6 exchanges with one surface atom, of which DFT followed the lowest if it came within about 0.6 eV of the hops. Every energy here is DFT's, but which sites a saddle joins, and the stability of each point in other directions, rest on that corrected potential. An exchange that DFT didn't follow can still end far below the adatom's lowest site.", "left_out": "The energies have no zero-point or thermal part, and no spin–orbit coupling. The cell is neutral, and the surface has no defects but those named."}, "known_errors": ["No measurement on a strained, capped, alloyed or partly covered metal was compared. Against 87 measured barriers on flat faces, mostly of metals, r²SCAN+rVV10's median error is 26% (0.08 eV), more often too high than too low, which misses our mark of 20%. Between cases that share an adatom or a substrate and differ by over 0.1 eV, it has the right order in 169 of 186 pairs, with a mean error of 47% of the mean difference. The measurements have errors too, and those of different laboratories sometimes differ severalfold. On the 67 that all three have, the median errors are 25% in r²SCAN+rVV10, 26% in PBEsol and 19% in RPBE.", "Against 26 measured adsorption energies of metal atoms, nearly all on metals, r²SCAN+rVV10's median error is 26% (0.53 eV; always guessing the measured median gives 15%), and it binds too strongly in 21. That misses our mark of 10%.", "A harder search from other starts, begun on another potential, was made for 24 random cases of this sort. It changed none of 31 barriers by over 0.03 eV, and 2 more had a value in only one of the searches. Rearranged structures are only met by chance, and it met one over 0.1 eV below the usual search's lowest in 1 of those cases. In one its lowest site was 1.6 eV (20%) higher.", "In 15 random cases on flat metals, two more layers with a finer k-mesh and more vacuum changed barriers by a mean of 0.01 eV (2% of their mean size) and at most 0.03 eV, and adsorption energies by a mean of 0.04 eV (1% or less of their mean size) and at most 0.14 eV. In 1 case the larger cell gave no barrier. In one more the two cells' lowest sites were unlike structures, 2.8 eV apart.", "In 11 random cases on flat metals, a wider cell changed barriers by a mean of 0.01 eV (3% of their mean size) and at most 0.07 eV, and adsorption energies by a mean of 0.04 eV (1% of their mean size) and at most 0.11 eV. In one more the two cells' lowest sites were unlike structures, 1.1 eV apart."], "meanings": "An adsorption energy is from the clean slab and the free atom, and is negative where the atom binds. A barrier for hopping is the highest saddle on the lowest route that was found from the adatom's lowest site to a copy of it, less that site's energy. A structure counts as rearranged, and not as a site, if an atom of the slab has left its place, or if the adatom lies over 2 Å below where it would touch the slab from above (by covalent radii).", "doubts": ["Some of these results are doubtful; see the notes after them."], "energies_eV": {"barrier for hopping, in the easiest direction": {"PBEsol": 0.402, "r²SCAN+rVV10": 0.468, "RPBE": 0.37}, "adsorption energy": {"PBEsol": -4.978, "r²SCAN+rVV10": -4.13, "RPBE": -3.671}}, "agreement_between_methods": ["The barrier for hopping spans 0.098 eV among these 3 methods, or 24% of their mean size.", "The adsorption energy spans 1.307 eV among these 3 methods, or 31% of their mean size.", "They agree on the sign of each energy that more than one of them gives."], "rates_per_second": {"about": "At 25, 100, 250 and 400 °C, for crossing one copy of that saddle from the site that its barrier counts from, by transition-state theory with no tunnelling or recrossing. Every method takes PBEsol's prefactors, which treat the adatom alone, on a held slab, as a quantum harmonic oscillator. The prefactors haven't been checked against measurements, and an error of 0.1 eV in a barrier changes a rate 49-fold at 25 °C and 5.6-fold at 400 °C.", "hopping, in the easiest direction": {"prefactor": "2.8e12, 2.8e12, 2.8e12, 2.8e12 (from vibrations of 3.6, 3.7 and 6.4 THz at the site, and 4.5 and 6.7 THz across the saddle)", "PBEsol": "4.4e5, 1.0e7, 3.7e8, 2.7e9", "r²SCAN+rVV10": "3.4e4, 1.3e6, 8.6e7, 8.7e8", "RPBE": "1.5e6, 2.8e7, 7.5e8, 4.7e9", "fastest_over_slowest": "45, 21, 8.8, 5.4"}}, "routes_in_PBEsol": {"barrier for hopping, in the easiest direction": "Routes of this height span the whole plane. On the corrected potential one of them has 4 moves, of 1.8, 1.8, 1.2 and 1.2 Å, and advances by (2.7, -4.7) Å."}, "sites_and_saddles_in_PBEsol": {"lowest site": {"place": "0.3 Å from an hcp hollow (above an atom of the second layer)", "nearest_neighbours_A": "1 Cr at 2.16, 2 Ru at 2.37", "height_over_the_clean_slab's_outermost_atom_A": 1.56, "most_displaced_atom_of_the_slab": "Cr, by 0.15 Å", "adatom's_Bader_charge_e": -0.04, "adatom's_Hirshfeld_moment_muB": 1.51, "cell's_moment_muB": 0.63, "change_in_the_work_function_eV": -0.22, "atoms_around_the_adatom_A": "Co 0.00 0.00 0.00; Cr 1.23 -0.71 -1.62; Ru -1.67 -0.68 -1.53; Ru -0.24 1.79 -1.53; Ru -0.24 -2.96 -1.54; Ru 2.45 1.69 -1.54; Ru -0.23 0.13 -3.59; Ru -2.95 1.70 -1.56; Ru 2.45 -2.97 -1.56; Ru 3.79 -0.64 -1.56"}, "saddle of the hop": {"energy_over_the_lowest_site_eV": 0.402, "place": "0.2 Å from a bridge", "nearest_neighbours_A": "2 Ru at 2.29, 1 Ru at 2.72", "height_over_the_clean_slab's_outermost_atom_A": 1.78, "most_displaced_atom_of_the_slab": "Ru, by 0.13 Å", "adatom's_Bader_charge_e": 0.09, "adatom's_Hirshfeld_moment_muB": 1.93, "cell's_moment_muB": 4.23, "change_in_the_work_function_eV": -0.34, "adatom's_rough_share_of_the_motion_along_the_path": 0.95, "atoms_around_the_adatom_A": "Co 0.00 0.00 0.00; Ru -0.58 -1.36 -1.75; Ru 0.89 1.18 -1.75; Ru -1.82 1.05 -1.72; Cr 2.18 -1.26 -1.77; Cr -0.48 3.38 -1.86; Cr -3.17 -1.27 -1.86; Ru 0.87 -0.50 -3.82; Ru 0.86 -3.63 -1.78; Ru 3.58 1.07 -1.78"}, "other site 1": {"energy_over_the_lowest_site_eV": 0.354, "place": "an fcc hollow (above no atom of the second layer)", "nearest_neighbours_A": "3 Ru at 2.37", "height_over_the_clean_slab's_outermost_atom_A": 1.78, "most_displaced_atom_of_the_slab": "Ru, by 0.08 Å", "adatom's_Bader_charge_e": 0.11, "adatom's_Hirshfeld_moment_muB": 1.97, "cell's_moment_muB": 4.73, "change_in_the_work_function_eV": -0.34, "atoms_around_the_adatom_A": "Co 0.00 0.00 0.00; Ru 1.40 0.81 -1.73; Ru 0.00 -1.62 -1.73; Ru -1.41 0.81 -1.73; Cr 2.68 -1.55 -1.83; Cr 0.00 3.09 -1.83; Cr -2.68 -1.55 -1.83; Ru 1.35 -0.78 -3.82; Ru 0.00 1.56 -3.82; Ru -1.35 -0.78 -3.82"}}, "in_the_other_searches": {"r²SCAN+rVV10": {"lowest site": {"place": "an hcp hollow (above an atom of the second layer)", "nearest_neighbours_A": "3 Ru at 2.41", "size_of_the_adatom's_moment_muB": 2.12}, "saddle of the easiest hop": {"place": "a bridge", "nearest_neighbours_A": "1 Ru at 2.35, 1 Cr at 2.38", "size_of_the_adatom's_moment_muB": 2.1}}, "RPBE": {"lowest site": {"place": "an hcp hollow (above an atom of the second layer)", "nearest_neighbours_A": "3 Ru at 2.40", "size_of_the_adatom's_moment_muB": 1.94}, "saddle of the easiest hop": {"place": "0.2 Å from an fcc hollow (above no atom of the second layer)", "nearest_neighbours_A": "2 Ru at 2.37, 1 Cr at 2.55", "size_of_the_adatom's_moment_muB": 1.98}}}, "clean_surface": {"work_function_eV": {"PBEsol": 5.06, "r²SCAN+rVV10": 4.97, "RPBE": 4.68}, "top_layer's_d_band_centre_from_the_Fermi_level_eV": {"PBEsol": {"Cr": -0.2, "Ru": -1.44}}, "largest_Hirshfeld_moment_of_an_atom_muB": {"PBEsol": 0.55, "r²SCAN+rVV10": 3.19, "RPBE": 2.56}}, "free_atom": {"moment_muB": {"PBEsol": 3.0, "r²SCAN+rVV10": 3.0, "RPBE": 3.0}}, "notes_on_the_results": {"doubts": ["RPBE converged on a lower saddle than the one given, which the search's last paths don't include, so it may have missed a lower route."]}, "run_times": ["r²SCAN+rVV10 relaxation of a bulk metal in the DFT code (2 atoms): 12 s on 8 vCPUs (AMD EPYC).", "r²SCAN+rVV10 relaxation of a clean slab (64 atoms): 404 s on 16 vCPUs (AMD EPYC).", "PBEsol relaxation of a bulk metal in the DFT code (2 atoms): 8 s on 8 vCPUs (AMD EPYC).", "PBEsol relaxation of a clean slab, 2 runs (64 atoms): 143 to 1,221 s each on 16 vCPUs (Intel Xeon).", "search for sites and paths on the learned potential PET-OMat-S v1.0.0 (65 atoms): 264 s on 8 vCPUs (AMD EPYC).", "PBEsol single points that steer the search in the DFT code, 4 runs (65 atoms): 125 to 480 s each on 16 vCPUs (AMD EPYC 9755, Intel Xeon 6975P-C).", "search for sites and paths on the learned potential PET-OMat-S v1.0.0, corrected to the DFT points so far, 13 runs (65 atoms): 68 to 300 s each on 8 vCPUs (AMD EPYC, Intel Xeon).", "PBEsol points that settle a minimum, and its search for lower states, in the DFT code, 2 runs (65 atoms): 786 to 911 s each on 16 vCPUs (Intel Xeon).", "PBEsol points that settle a saddle, and its search for lower states, in the DFT code, 2 runs (65 atoms): 764 to 4,534 s each on 16 vCPUs (AMD EPYC, Intel Xeon).", "PBEsol single point of a clean slab, with the search for lower states, in the DFT code (64 atoms): 1,240 s on 16 vCPUs (AMD EPYC).", "PBEsol states of a free atom in the DFT code (1 atoms): 26 s on 8 vCPUs (AMD EPYC).", "PBEsol single points for the adatom's vibrations in the DFT code, 2 runs (65 atoms): 405 to 414 s each on 16 vCPUs (AMD EPYC 9755).", "r²SCAN+rVV10 single point of a clean slab, with the search for lower states, in the DFT code (64 atoms): 789 s on 16 vCPUs (Intel Xeon).", "r²SCAN+rVV10 states of a free atom in the DFT code (1 atoms): 152 s on 8 vCPUs (AMD EPYC).", "r²SCAN+rVV10 points that settle a minimum, and its search for lower states, in the DFT code, 2 runs (65 atoms): 1,488 to 3,441 s each on 16 vCPUs (Intel Xeon).", "r²SCAN+rVV10 points that settle a saddle, and its search for lower states, in the DFT code, 2 runs (65 atoms): 2,006 to 3,501 s each on 16 vCPUs (Intel Xeon).", "r²SCAN+rVV10 single points that steer the search in the DFT code, 2 runs (65 atoms): 504 to 618 s each on 16 vCPUs (AMD EPYC).", "RPBE relaxation of a bulk metal in the DFT code (2 atoms): 8 s on 8 vCPUs (AMD EPYC).", "RPBE relaxation of a clean slab, 2 runs (64 atoms): 44 to 247 s each on 16 vCPUs (Intel Xeon).", "RPBE single point of a clean slab, with the search for lower states, in the DFT code (64 atoms): 235 s on 16 vCPUs (Intel Xeon).", "RPBE states of a free atom in the DFT code (1 atoms): 30 s on 8 vCPUs (AMD EPYC).", "RPBE points that settle a minimum, and its search for lower states, in the DFT code (65 atoms): 815 s on 16 vCPUs (Intel Xeon).", "RPBE points that settle a saddle, and its search for lower states, in the DFT code (65 atoms): 552 s on 16 vCPUs (Intel Xeon).", "PBEsol points that settle a minimum, and its search for lower states, in the DFT code (65 atoms): 45 s on one H100.", "RPBE points that settle a minimum, and its search for lower states, in the DFT code (65 atoms): 31 s on one H100.", "RPBE single points that steer the search in the DFT code, 2 runs (65 atoms): 19 to 21 s each on one H100.", "RPBE points that settle a saddle, and its search for lower states, in the DFT code, 3 runs (65 atoms): 41 to 75 s each on one H100."]}